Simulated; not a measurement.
{"stack_from_the_bottom_up": "Ru(10-10) | about 15 O atoms per nm² | Ru(10-10)", "subject": "The electrical resistance and the adhesion of a join that holds foreign atoms, such as an etch, a precursor or the air leaves, as at the floor of a via in a chip's wiring.", "series": ["Conductors on both sides of about 15 O atoms per nm² (what changes is the conductor)", "O between two crystals of Ru(10-10) (what changes is its amount)"], "method": {"structure": "Plane-wave PAW r²SCAN in our DFT code, at 0 K, with a smooth cutoff centred on 540 eV and no spin–orbit coupling. The slab has 109 atoms and 58 Å², with vacuum beyond it and a dipole correction. Its crystals share one plane lattice, at which each bulk was relaxed along the normal. Each lead's outer planes keep that bulk's spacing, and the upper ones move as one block. The rest was relaxed with 16 k-points in the plane and 0.2 eV of Gaussian smearing, without spin.", "search": "The learned potentials PET-MAD-XS and PET-MAD proposed forms, in 720 relaxations and short anneals. Those varied each crystal's translation and twin, the foreign atoms' places, and the number of each lead's atoms at its face (by whole formula units), which come from or go to its bulk. 4 of 4 independent searches ended within 0.01 J/m² of PET-MAD's lowest. r²SCAN relaxed 9 forms, and the lowest that kept both leads' crystals whole is given. The faces, their orientation and the repeat were chosen, and the foreign atoms were kept at the join and from forming a gas's molecules, so their loss wasn't tried.", "resistance": "Landauer transmission at zero bias between two semi-infinite perfect crystals, from plane-wave PAW DFT in our DFT code, in r²SCAN, PBEsol and LAK (the meta-GGA of Lebeda, Aschebrock and Kümmel), all on one structure. The junction's potential comes from a slab of 199 atoms, with about 15 Å or more of each crystal, k-points that span 38 Å or more, a Gaussian smearing of 0.1 eV and no search for lower electronic states. Each crystal's potential comes from a bulk run of its own. The plane waves fade out smoothly around 540 eV in r²SCAN, 510 eV in PBEsol and 570 eV in LAK. The conductance per area, G, is averaged over the electrons' energies at 300 K, with the atoms at rest, and is summed over 86 inequivalent k-points in r²SCAN, on a fixed mesh of 14×12. With G₁ and G₂ the perfect crystals' ballistic conductances, the specific resistance is 1/G − (1/G₁ + 1/G₂)/2, a formula that takes the arriving electrons' directions to be randomised. 1 fΩ m² is 10⁻¹⁵ Ω m².", "adhesion": "The work of separation is the least that was found for a cut at the join, with the foreign atoms free to take any place on either face, so a fast crack may need more. The leads' atoms only relax after each such move, though that can rebuild a face. None comes from or goes to the bulk on parting, so the faces keep any vacancies of the join. The potentials relaxed 1,060 partings, and r²SCAN their best 6. Those came from two independent searches, whose works agreed within 0.01 J/m². They tried other places for the foreign atoms only in cuts that ran among them or within about a plane of the nearest, though then from any depth, and only relaxed the other cuts. Each half keeps the stack's plane lattice, and was shaken and relaxed by r²SCAN, with no other search for reconstructions. The energies are single points with 30 k-points and 0.15 eV of smearing, extrapolated to none, each with a search for lower electronic states, which tries other magnetic orders in r²SCAN only. PBEsol and RPBE use r²SCAN's structures, scaled evenly to their own mean volume of the two leads."}, "checks_and_errors": {"resistance": "This method missed its lab check. On sharp joins of 27 pairs of elemental metals, the main method differed from the resistances measured in cold, mostly sputtered multilayers by a factor of 1.8 on average, with 16 too high, and several off by over threefold. A magnet counted by a quarter of the sum of its two spins' resistances. Without the 4 pairs that mix most in those samples the mean factor was 1.6. Where two pairs' measurements differ by over 75%, it ordered them rightly 83% of the time. Through a layer of h-BN it was many orders of magnitude under the one measurement, whose transferred sheet may not have been in clean contact. We found no usable measurement for a conducting liner, a residue or a compound's join. As a second code, SIESTA with TBtrans repeated 88 of our smaller junctions in PBEsol, on the same structures and by the same formula. Of those, 53 had a liner or residue, and 81 were drawn at random. It gave no result on 2 more. It hadn't finished 2 more. Our DFT code's whole resistance differed from SIESTA's by a median 1.9%, and by at most 17%.", "adhesion": "Works of adhesion missed our lab check, on 12 similar pairs, nearly all with Cu. Clean cells at 0 K differed from the measurements, most of which were made hot, by 99% of their size on average (10 too high).", "our_tests_of_these_stacks": "In 12 stacks, longer leads with refined k-points moved the resistance by under 4%, but by 9% through graphene. In eight, denser k-points moved the work by under 1%. The structure is far less sure. Nearly tied forms have differed twofold in resistance. In ten such joins a repeat of 1.6 to 2 times the area, with nearly the same amount, changed the resistance by a median 11% and by up to 33%. It changed the work by a median 11% and by up to 43%, except that the weakest join's doubled. Those changes include any misses of the searches. In 12 drawn at random, a search of twice the effort from another seed ended over 0.01 J/m² lower twice and higher twice, by up to 0.09 J/m² (about 4% of a typical work). ", "limits": "A join with foreign atoms is in the lowest form that was found with the conductors' faces free to rearrange, and not as a process would leave it. Leads of one conductor are aligned or twinned, so their clean join has no ordinary grain boundary and little or no resistance, whereas two conductors' has its own. The repeat is too small for wide islands. Semilocal functionals can make an oxide or a halide conduct too well."}, "layers_in_r²SCAN": {"lower Ru": {"crystal": "hcp", "surface_cells": 5, "principal_strains_in_the_plane_percent": [0.0, 0.0], "strain_along_the_normal_percent": 0.0}, "O": {"atoms": {"O": 9}, "atoms_per_nm2": 15.6, "range_of_their_heights_A": 0.94}, "upper Ru": {"crystal": "hcp", "surface_cells": 5, "principal_strains_in_the_plane_percent": [0.0, 0.0], "strain_along_the_normal_percent": 0.0, "least_angle_between_its_closest_rows_and_those_of_the_crystal_below_deg": 0}, "the_conductor's_atoms_at_the_join_beyond_two_perfect_faces": 0}, "resistance": {"by_method": {"r²SCAN": {"specific_resistance_fOhm_m2": 1.42, "conductance_per_fOhm_m2": 0.4703, "perfect_crystal's_ballistic_conductance_per_fOhm_m2": 1.41, "percent_of_channels_reflected": 66.8, "change_in_the_resistance_on_every_other_k_point_percent": 0.4}, "PBEsol": {"specific_resistance_fOhm_m2": 1.31, "conductance_per_fOhm_m2": 0.4939, "perfect_crystal's_ballistic_conductance_per_fOhm_m2": 1.41, "percent_of_channels_reflected": 64.9, "change_in_the_resistance_on_every_other_k_point_percent": 1.2}, "LAK": {"specific_resistance_fOhm_m2": 1.55, "conductance_per_fOhm_m2": 0.4433, "perfect_crystal's_ballistic_conductance_per_fOhm_m2": 1.42, "percent_of_channels_reflected": 68.7, "change_in_the_resistance_on_every_other_k_point_percent": 0.3}}, "range_across_methods_as_percent_of_their_mean": 16.5, "what_it_adds_to_a_via_of_10_by_10_nm_in_r²SCAN_ohm": 14.2}, "adhesion": {"the weakest cut": {"work_of_separation_J_m2": {"r²SCAN": 1.81, "PBEsol": 1.69, "RPBE": 0.67}, "O_atoms_on_each_half": {"lower": 5, "upper": 4}, "outer_layers_of_each_relaxed_half_ending_at_its_face": {"lower": "5 Ru / 5 Ru / 5 Ru / 5 O", "upper": "5 Ru / 5 Ru / 5 Ru / 5 Ru / 4 O"}, "work_functions_of_the_parted_faces_in_r²SCAN_eV": {"lower half": 6.21, "upper half": 5.74}}}, "with_copper_for_comparison": {"Cu(111) | about 15 O atoms per nm² | Cu(111)": {"specific_resistance_fOhm_m2": {"r²SCAN": 2.24, "PBEsol": 2.09, "LAK": 2.35}, "work_of_separation_J_m2": {"r²SCAN": 0.81, "PBEsol": 0.86}, "notes": ["On parting, 12 Cu of the leads moved by over 1 Å (up to 3.9), and the work includes whatever that rebuilding gains."]}}, "bonds_and_charges_in_r²SCAN": {"O": {"its_atoms": {"O": {"atoms": 9, "mean_bader_charge_e": -0.95, "mean_hirshfeld_moment_muB": 0.0}}, "their_neighbours": {"O-O": {"shortest_A": 2.64}, "O-Ru": {"shortest_A": 2.02, "within_2.53_A": {"for_each_atom": 4.0, "mean_A": 2.06}}}, "the_leads'_atoms_that_it_touches_beyond_that_range": {"Ru": {"atoms": 19, "mean_bader_charge_e": 0.43, "mean_hirshfeld_moment_muB": -0.01}}}, "the leads' deeper relaxed planes": {"lower Ru": {"Ru": {"atoms": 20, "mean_bader_charge_e": 0.01, "mean_hirshfeld_moment_muB": 0.0}}, "upper Ru": {"Ru": {"atoms": 20, "mean_bader_charge_e": 0.01, "mean_hirshfeld_moment_muB": 0.0}}}, "net_bader_charge_e_per_nm2": {"O": -14.8}}, "notes": ["From the bottom up, the repeat's layers of atoms around the O are 5 Ru / 5 Ru / 5 Ru / 5 Ru / 5 O / 4 O / 5 Ru / 5 Ru / 5 Ru / 5 Ru, with 0.8, 1.5, 0.9, 1.0, 0.9, 0.9, 0.9, 1.5 and 0.8 Å between their mean heights. One plane there is crossed by no bond of under 3.04 Å between the leads' atoms.", "r²SCAN found moments of up to 0.5 μB in the stack, 0.5 μB in the lower half and 0.5 μB in the upper half, counting the slab's far faces. The other methods' single points lost them, so those moments may be an artefact of r²SCAN."], "structure": {"about": "The relaxed slab. Its first 20 atoms and its next 20 are perfect crystal, which the lower and the upper lead continue.", "cell_A": [[6.8862, 0.0, 0.0], [3.1517, 8.369, 0.0], [0.0, 0.0, 37.0]], "atoms_A": [["Ru", 7.657, 7.532, 9.623], ["Ru", 7.143, 2.511, 9.623], ["Ru", 2.895, 5.858, 9.623], ["Ru", 2.381, 0.837, 9.623], ["Ru", 5.019, 4.185, 9.623], ["Ru", 7.4, 5.021, 8.842], ["Ru", 0.0, 0.0, 8.842], ["Ru", 2.638, 3.348, 8.842], ["Ru", 5.276, 6.695, 8.842], ["Ru", 4.762, 1.674, 8.842], ["Ru", 8.719, 6.695, 7.281], ["Ru", 1.319, 1.674, 7.281], ["Ru", 3.957, 5.021, 7.281], ["Ru", 3.443, 0.0, 7.281], ["Ru", 6.081, 3.348, 7.281], ["Ru", 1.576, 4.185, 6.5], ["Ru", 4.214, 7.532, 6.5], ["Ru", 3.7, 2.511, 6.5], ["Ru", 6.338, 5.858, 6.5], ["Ru", 5.824, 0.837, 6.5], ["Ru", -0.001, 0.001, 26.554], ["Ru", 2.637, 3.349, 26.554], ["Ru", 5.275, 6.697, 26.554], ["Ru", 4.761, 1.675, 26.554], ["Ru", 7.399, 5.023, 26.554], ["Ru", 7.142, 2.512, 27.335], ["Ru", 2.894, 5.86, 27.335], ["Ru", 2.38, 0.838, 27.335], ["Ru", 5.018, 4.186, 27.335], ["Ru", 7.656, 7.534, 27.335], ["Ru", 5.823, 0.838, 28.896], ["Ru", 1.575, 4.186, 28.896], ["Ru", 4.212, 7.534, 28.896], ["Ru", 3.699, 2.512, 28.896], ["Ru", 6.337, 5.86, 28.896], ["Ru", 6.08, 3.349, 29.677], ["Ru", 8.718, 6.697, 29.677], ["Ru", 1.318, 1.675, 29.677], ["Ru", 3.956, 5.023, 29.677], ["Ru", 3.442, 0.001, 29.677], ["Ru", 1.3, 1.684, 16.684], ["Ru", 3.951, 4.991, 16.692], ["Ru", 6.596, 8.334, 16.698], ["Ru", 6.071, 3.327, 16.641], ["Ru", 8.703, 6.699, 16.692], ["Ru", 4.197, 7.507, 15.801], ["Ru", 3.688, 2.483, 15.807], ["Ru", 6.322, 5.821, 15.807], ["Ru", 5.808, 0.816, 15.809], ["Ru", 8.434, 4.17, 15.807], ["Ru", 2.388, 0.845, 14.318], ["Ru", 5.022, 4.192, 14.312], ["Ru", 7.663, 7.539, 14.318], ["Ru", 7.155, 2.519, 14.311], ["Ru", 2.902, 5.868, 14.319], ["Ru", 5.278, 6.701, 13.554], ["Ru", 4.766, 1.675, 13.556], ["Ru", 7.405, 5.026, 13.549], ["Ru", 0.003, 0.001, 13.556], ["Ru", 2.644, 3.352, 13.555], ["Ru", 3.444, 0.0, 11.97], ["Ru", 6.083, 3.349, 11.966], ["Ru", 8.722, 6.697, 11.967], ["Ru", 1.321, 1.675, 11.969], ["Ru", 3.958, 5.021, 11.968], ["Ru", 6.339, 5.859, 11.174], ["Ru", 5.825, 0.837, 11.175], ["Ru", 1.577, 4.185, 11.174], ["Ru", 4.217, 7.531, 11.176], ["Ru", 3.701, 2.511, 11.177], ["Ru", 6.318, 5.825, 19.5], ["Ru", 5.811, 0.862, 19.5], ["Ru", 8.433, 4.179, 19.493], ["Ru", 4.223, 7.516, 19.485], ["Ru", 3.703, 2.48, 19.492], ["Ru", 6.582, 8.341, 20.383], ["Ru", 6.083, 3.351, 20.372], ["Ru", 8.7, 6.676, 20.369], ["Ru", 1.292, 1.679, 20.376], ["Ru", 3.958, 4.999, 20.379], ["Ru", 5.275, 6.712, 21.874], ["Ru", 4.766, 1.684, 21.868], ["Ru", 7.41, 5.033, 21.837], ["Ru", 0.011, 0.011, 21.855], ["Ru", 2.651, 3.357, 21.87], ["Ru", 2.384, 0.843, 22.622], ["Ru", 5.032, 4.186, 22.63], ["Ru", 7.658, 7.534, 22.621], ["Ru", 7.137, 2.521, 22.628], ["Ru", 2.895, 5.862, 22.621], ["Ru", 4.215, 7.535, 24.199], ["Ru", 3.699, 2.514, 24.206], ["Ru", 6.342, 5.862, 24.217], ["Ru", 5.824, 0.839, 24.209], ["Ru", 1.577, 4.19, 24.212], ["Ru", 1.316, 1.677, 24.999], ["Ru", 3.959, 5.022, 24.998], ["Ru", 3.441, 0.004, 25.003], ["Ru", 6.08, 3.351, 25.006], ["Ru", 8.722, 6.696, 25.004], ["O", 6.857, 6.465, 17.65], ["O", 4.262, 3.18, 17.639], ["O", 4.741, 8.207, 17.622], ["O", 1.835, 2.378, 18.552], ["O", 9.248, 7.376, 18.557], ["O", 4.51, 5.663, 18.546], ["O", 6.351, 1.545, 17.638], ["O", 2.066, 4.847, 17.644], ["O", 3.964, 0.655, 18.55]]}, "run_times": ["r²SCAN relaxation of a bulk crystal, in our DFT code (2 atoms): 17 s on 16 vCPUs (Intel Xeon).", "r²SCAN relaxation of the bulk crystals on their common plane lattice, in our DFT code (2 atoms): 10 s on 16 vCPUs (AMD EPYC).", "search for the stack's forms with the learned potentials PET-MAD-XS and PET-MAD, 4 runs (109 atoms): 1,390 to 1,673 s each on 16 vCPUs (AMD EPYC).", "r²SCAN relaxation of the stack, in our DFT code, 9 runs (108 to 109 atoms): 613 to 1,857 s each on 16 vCPUs (AMD EPYC, Intel Xeon).", "r²SCAN single point of a strained bulk crystal, in our DFT code (2 atoms): 23 s on 16 vCPUs (Intel Xeon Platinum 8488C).", "r²SCAN single point, in our DFT code (109 atoms): 158 s on one H100.", "search for the weakest cut with the learned potentials PET-MAD-XS and PET-MAD, 2 runs (109 atoms): 298 to 318 s each on 16 vCPUs (AMD EPYC).", "r²SCAN relaxation of one of the parted halves, in our DFT code, 12 runs (53 to 56 atoms): 118 to 387 s each on 16 vCPUs (AMD EPYC, Intel Xeon).", "r²SCAN single point, in our DFT code, 2 runs (54 to 55 atoms): 2,437 to 7,312 s each on 16 vCPUs (Intel Xeon).", "PBEsol relaxation of a bulk crystal, in our DFT code (2 atoms): 8 s on 16 vCPUs (AMD EPYC).", "PBEsol single point, in our DFT code, 2 runs (54 to 55 atoms): 222 to 561 s each on 16 vCPUs (AMD EPYC, Intel Xeon).", "RPBE relaxation of a bulk crystal, in our DFT code (2 atoms): 12 s on 16 vCPUs (AMD EPYC).", "RPBE single point, in our DFT code, 2 runs (54 to 55 atoms): 340 to 1,255 s each on 16 vCPUs (AMD EPYC, Intel Xeon).", "PBEsol single point, in our DFT code (109 atoms): 883 s on 32 vCPUs (Intel Xeon).", "RPBE single point, in our DFT code (109 atoms): 1,456 s on 32 vCPUs (Intel Xeon).", "r²SCAN transmission in our DFT code (199 atoms): 105 s on one H100.", "PBEsol transmission in our DFT code (199 atoms): 99 s on one H100.", "LAK transmission in our DFT code (199 atoms): 129 s on one H100."]}